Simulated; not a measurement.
{"material": "amorphous P₁₃Sb₈S₇₉", "nominal_atomic_percent": {"P": 13.0, "S": 79.0, "Sb": 8.0}, "how_its_cells_were_made": "A learned potential (a NEP) cooled 6 melts of about 100 atoms (starting temperature 1200 K) at 0.7 K/ps, under 0.3 GPa, and another, PET-MAD, annealed them. VASP, in r²SCAN+rVV10 without spin, then relaxed each glass's atoms and volume at 0 K. The melts were cooled under a load, which was chosen to bring six trial glasses near their measured densities. So fast a quench leaves more disorder than a real glass has, and the composition may really crystallise or unmix.", "cell": "Number 4 of 6. One cell's values scatter about the glass's.", "atoms_in_the_cell": {"P": 14, "S": 81, "Sb": 8}, "structure": {"method": "A learned potential's quench, last relaxed in r²SCAN+rVV10 by our DFT code.", "cubic_cell_side_angstrom": 14.056, "positions_angstrom": {"P": [[4.12, 0.76, 3.72], [7.31, 6.68, 2.42], [2.91, 5.79, 10.24], [4.75, 13.85, 9.05], [4.76, 9.55, 6.36], [10.29, 7.99, 7.34], [7.59, 3.81, 8.5], [9.98, 12.15, 9.66], [5.61, 6.89, 0.03], [13.73, 4.78, 2.69], [12.74, 2.35, 7.24], [0.64, 6.37, 4.04], [9.61, 0.02, 2.79], [10.37, 12.12, 1.78]], "S": [[5.93, 0.23, 4.16], [10.57, 10.77, 3.15], [6.06, 11.91, 13.32], [0.46, 13.39, 12.09], [4.23, 9.08, 8.19], [12.47, 2.72, 11.89], [3.06, 9.63, 5.06], [7.71, 6.62, 0.34], [0.99, 11.88, 13.37], [11.14, 1.39, 2.23], [3.13, 10.23, 1.48], [5.27, 10.29, 1.9], [8.37, 11.52, 10.78], [0.3, 5.22, 0.89], [8.25, 2.44, 9.84], [7.29, 8.88, 8.66], [1.54, 7.03, 11.4], [12.71, 0.06, 2.3], [12.13, 12.8, 0.8], [1.87, 8.95, 10.85], [9.42, 3.19, 13.01], [1.41, 9.79, 6.26], [8.56, 3.39, 6.73], [2.48, 5.83, 4.56], [13.32, 1.98, 13.63], [0.41, 2.98, 3.37], [3.54, 1.24, 1.8], [2.66, 5.88, 8.26], [3.45, 0.17, 7.56], [5.22, 7.07, 2.13], [3.34, 9.67, 12.23], [10.69, 13.9, 10.27], [11.62, 1.63, 5.76], [11.52, 2.92, 8.8], [2.64, 8.72, 0.37], [4.8, 6.53, 10.66], [1.36, 12.59, 3.4], [9.1, 11.7, 0.21], [1.06, 11.81, 6.57], [14.03, 0.79, 7.79], [9.33, 12.0, 7.7], [12.66, 10.82, 11.29], [9.24, 13.7, 4.64], [13.47, 7.07, 5.53], [2.46, 4.04, 11.12], [2.95, 11.61, 12.66], [7.68, 5.16, 3.54], [10.62, 4.7, 13.95], [7.52, 3.08, 13.69], [0.64, 1.44, 9.61], [11.78, 4.87, 3.22], [11.56, 6.74, 8.25], [7.87, 5.66, 9.26], [3.46, 2.39, 4.84], [4.7, 11.93, 9.8], [11.97, 7.88, 1.16], [5.76, 8.08, 5.28], [6.18, 4.14, 12.42], [14.03, 12.56, 5.04], [6.71, 13.95, 8.35], [0.89, 8.06, 2.76], [5.76, 11.35, 6.22], [12.99, 4.66, 11.67], [5.66, 12.16, 1.35], [13.88, 4.0, 6.8], [3.21, 12.9, 4.15], [10.98, 9.44, 6.2], [13.12, 8.97, 2.58], [11.62, 10.77, 9.51], [8.34, 8.46, 2.77], [5.56, 3.74, 8.06], [8.04, 0.71, 1.64], [11.25, 5.74, 12.37], [4.92, 4.84, 13.84], [11.25, 9.11, 13.81], [1.02, 1.12, 13.0], [8.88, 6.93, 6.21], [4.33, 1.18, 10.52], [12.54, 8.96, 12.11], [9.21, 8.65, 9.16], [6.46, 13.8, 12.8]], "Sb": [[9.7, 1.45, 7.9], [2.76, 3.53, 2.76], [11.86, 5.21, 5.9], [2.83, 2.4, 8.9], [5.46, 6.3, 8.25], [8.9, 0.0, 13.44], [6.93, 11.5, 8.57], [8.14, 9.08, 5.19]]}}, "density": {"method": "The volume that VASP's r²SCAN+rVV10 gave after the learned potential's quench.", "known_error": "It was about 4% under the measured density in 32 chalcogenide glasses and films.", "g_per_cm3": 2.39}, "thermal_conductivity": {"method": "Calculated by the harmonic theory of Allen and Feldman, in r²SCAN+rVV10 without spin, by our plane-wave PAW DFT code. That relaxed the cell's atoms again at its volume, to 0.003 eV/Å, and found its force constants by perturbation theory, at 300 eV and Γ. They were interpolated to 4×4×4 wavevectors, with the long-ranged forces of the Born charges. A mode's diffusivity sums its couplings to the others by the heat flux, and we gave that sum's delta function a Gaussian's standard deviation of 0.64 meV, which is four spacings of the lower half of the modes. The modes have Bose–Einstein statistics, and the structure is frozen at every temperature. Anharmonicity, the long free paths of sound waves, any electrons' heat and a film's interfaces are left out.", "known_error": "It usually reads low, and it failed its check on changes. For about 35 chalcogenide glasses and films at room temperature, it gave a median of about 0.75 of the measured value, and 0.6 to 1.15 for eight in ten. Most bulk selenides read about 0.7, as did Ge₂Sb₂Te₅, the best-measured film, while one laboratory's films and two Te-rich glasses mostly read high. It followed the changes among bulk Ge–Ga–Se glasses, but among like tellurides it did worse than assuming none. Other temperatures are unchecked, and many such glasses soften or crystallise below 600 K.", "at_300_k_w_per_m_k": 0.166, "along_x_y_and_z_at_300_k_w_per_m_k": [0.168, 0.213, 0.118], "by_temperature_w_per_m_k": {"100 K": 0.143, "150 K": 0.155, "200 K": 0.161, "250 K": 0.164, "300 K": 0.166, "400 K": 0.169, "500 K": 0.17, "600 K": 0.17}}, "run_times": ["r²SCAN+rVV10 relaxation, perturbation theory with a field and Allen–Feldman sums in our DFT code (103 atoms): 509 s on 16 vCPUs (AMD EPYC)."]}